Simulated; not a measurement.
{"material": "amorphous Si₄₃N₂₉H₂₈ at 2.331 g/cm³", "family": "covalent amorphous films", "design": {"base": "Si", "second": "N", "second_percent": 29, "third": "H", "third_percent": 28, "fourth": null, "fourth_percent": 0, "packing": 93}, "nominal_atomic_percent": {"H": 28.0, "N": 29.0, "Si": 43.0}, "method": "One cell of this glass, which learned potentials quenched from the melt and DFT then relaxed. One cell's values scatter about the glass's. Springs hindered gas molecules from forming while it was hot, and where there is Si they also hinder any O from bonding to C or H. The density is an input. So fast a quench leaves far more dangling bonds than a real film has, and the composition may really crystallise or unmix. VASP then calculated the cells in r²SCAN+rVV10 at one k-point, without spin. A cell counts as relaxed if no force is over 0.15 eV/Å. A learned potential proposes how the ions follow a strain or a field, and directions in which it slides are pinned. That can leave one cell's modulus a fifth too high. The moduli are Voigt's averages, an upper bound. Neighbours are counted within 0.4 Å of the sum of their covalent radii but not across four-membered rings, and their means are over the atoms other than hydrogen. The mean bond length averages each kind of bond's median, and leaves out bonds to hydrogen. The formation energy is from the elements' crystals and molecules, whose runs had their own cutoff and k-meshes, with no correction. The electrons' responses are plain r²SCAN's. The spectrum is of independent electrons on a finer mesh, with the empty bands raised by HSE06's shift. The index is at 633 nm, from ε∞ in a finite field, with that spectrum's dispersion. A defect's absorption can pull a cell's index below √ε∞.", "check_against_measurements": {"summary": "Against measurements on deposited films, at their measured densities, this method's mean error, and its root-mean-square error in a change, were: Young's modulus 15% high and 31% (9 cases, and 4 with no value); index 31% high and 76% (10 cases, and 7 with no value); dielectric constant κ 4% low and 23% (13 cases, and 1 with no value). Over amorphous materials of all sorts, they were 1% high and 2% for 50 bond lengths, and 1% high and 13% for 53 coordination numbers. The index did no better than predicting no change. No formation energy or thermal conductivity was compared.", "properties": {"Young's modulus": {"bar": "missed, with an error in a change of 31%, against a bar of 22% and 143% for predicting no change", "least_change_taken_as_resolved": "37%"}, "dielectric constant κ": {"bar": "missed, with an error in a change of 23%, against a bar of 15% and 40% for predicting no change", "least_change_taken_as_resolved": "27%"}, "mean bond length": {"bar": "missed, with an error in a change of 2.7% among films, against a bar of 2% and 22% for predicting no change", "least_change_taken_as_resolved": "4%"}, "mean coordination number": {"bar": "missed, with an error in a change of 13% (15% among films), against a bar of 10% and 69% for predicting no change", "least_change_taken_as_resolved": "17%"}}, "failed": {"refractive index": "an error in a change of 76%, against a bar of 3.5% and 18% for predicting no change"}}, "atoms_in_the_cell": {"H": 35, "N": 37, "Si": 54}, "density_g_per_cm3": 2.331, "youngs_modulus_gpa": 127.827, "mean_coordination": 3.604, "mean_bond_length_angstrom": 1.898, "formation_energy_ev_per_atom": -0.497, "pressure_gpa": 1.95, "bulk_modulus_gpa": 82.672, "shear_modulus_gpa": 51.448, "failures": [], "structure_from_the_learned_potential": {"cubic_cell_side_angstrom": 11.382, "positions_angstrom": {"H": [[4.982, 4.217, 0.458], [10.348, 0.527, 5.97], [11.311, 2.848, 4.339], [3.242, 2.019, 7.919], [6.604, 1.301, 5.048], [3.302, 2.51, 10.292], [2.14, 4.153, 9.036], [10.794, 6.448, 4.817], [4.067, 9.907, 11.186], [8.839, 6.65, 10.426], [0.769, 4.111, 2.774], [2.511, 2.761, 2.805], [5.507, 9.945, 9.42], [9.009, 10.185, 7.356], [5.212, 1.903, 0.98], [1.491, 1.437, 9.015], [10.361, 7.124, 2.36], [9.603, 6.106, 8.31], [4.089, 4.42, 2.612], [3.656, 9.812, 8.501], [9.124, 7.622, 4.44], [8.755, 10.303, 5.36], [9.905, 4.366, 11.196], [8.734, 1.465, 4.297], [10.421, 4.809, 2.543], [1.862, 1.131, 11.207], [5.219, 10.895, 2.043], [0.345, 5.936, 1.208], [3.281, 5.067, 10.945], [6.832, 5.919, 3.772], [10.954, 9.535, 6.014], [7.452, 6.358, 8.804], [6.226, 0.55, 10.378], [8.86, 6.214, 5.971], [3.084, 0.154, 9.66]], "N": [[0.953, 3.575, 0.283], [0.507, 2.137, 6.816], [1.2, 9.125, 8.97], [2.011, 8.329, 0.07], [0.207, 1.226, 1.766], [10.587, 10.718, 3.645], [4.641, 4.551, 8.662], [1.634, 10.33, 2.203], [5.003, 3.816, 5.893], [8.495, 11.351, 9.663], [2.644, 6.705, 9.04], [6.709, 5.84, 4.78], [0.099, 10.571, 11.173], [2.628, 8.333, 6.7], [3.03, 5.547, 6.482], [3.855, 8.699, 2.081], [4.517, 7.562, 4.624], [11.136, 4.107, 8.944], [10.466, 1.839, 10.567], [10.481, 4.345, 6.25], [9.85, 8.959, 9.47], [6.939, 8.601, 5.426], [7.803, 3.783, 6.201], [5.549, 6.477, 7.035], [0.563, 6.397, 7.264], [0.035, 6.774, 10.036], [4.09, 1.081, 5.706], [2.754, 2.262, 1.953], [4.891, 2.483, 3.455], [3.107, 10.011, 4.537], [2.45, 3.238, 4.938], [10.937, 0.019, 8.518], [9.275, 2.291, 8.012], [1.956, 11.073, 6.983], [4.321, 11.308, 2.283], [6.513, 1.474, 7.548], [1.467, 0.774, 4.436]], "Si": [[4.561, 7.372, 2.895], [11.015, 5.841, 8.628], [9.006, 4.824, 5.509], [9.707, 1.086, 9.19], [6.218, 3.854, 9.287], [1.014, 2.293, 5.138], [10.198, 10.607, 5.329], [2.297, 4.989, 4.973], [6.424, 3.238, 3.151], [8.422, 2.107, 2.991], [7.09, 8.638, 0.141], [7.658, 2.827, 7.603], [9.277, 9.972, 2.718], [0.622, 0.099, 3.041], [9.154, 4.344, 3.121], [1.214, 4.801, 1.529], [10.702, 3.217, 7.506], [3.178, 5.073, 9.483], [4.079, 2.657, 4.985], [1.475, 2.034, 0.896], [0.186, 5.614, 5.766], [5.809, 1.572, 9.159], [0.919, 0.802, 7.804], [5.794, 0.695, 6.115], [3.558, 1.489, 9.257], [11.23, 10.025, 9.528], [6.863, 7.465, 2.19], [10.638, 0.611, 0.45], [7.435, 10.972, 11.022], [10.959, 3.522, 10.592], [4.562, 5.045, 7.011], [6.146, 4.978, 11.319], [8.575, 0.384, 1.448], [2.699, 0.04, 5.421], [2.234, 6.791, 7.34], [6.508, 4.178, 5.163], [1.506, 7.68, 9.931], [8.584, 9.861, 8.727], [9.941, 7.615, 10.581], [3.141, 5.532, 2.75], [5.413, 7.188, 10.764], [4.306, 1.613, 2.113], [10.327, 8.288, 1.43], [3.811, 8.814, 5.535], [6.166, 7.065, 8.556], [6.404, 9.299, 8.434], [5.964, 7.162, 5.508], [2.367, 9.615, 7.824], [7.996, 8.486, 4.017], [7.332, 5.105, 1.882], [3.715, 8.57, 0.35], [5.877, 9.761, 6.27], [0.896, 9.426, 0.909], [3.223, 10.098, 2.803]]}}, "structure_relaxed_by_dft": {"cubic_cell_side_angstrom": 11.382, "positions_angstrom": {"H": [[4.954, 4.252, 0.511], [10.52, 0.452, 6.039], [11.284, 2.836, 4.325], [3.238, 2.022, 7.891], [6.618, 1.29, 5.036], [3.261, 2.51, 10.278], [2.127, 4.133, 8.982], [10.819, 6.46, 4.8], [4.091, 9.908, 11.142], [8.856, 6.619, 10.449], [0.8, 4.13, 2.771], [2.54, 2.799, 2.774], [5.563, 10.061, 9.38], [9.019, 10.222, 7.35], [5.243, 1.906, 0.954], [1.472, 1.466, 9.029], [10.415, 7.067, 2.354], [9.595, 6.141, 8.293], [4.155, 4.429, 2.7], [3.697, 9.835, 8.515], [9.105, 7.536, 4.388], [8.625, 10.633, 5.352], [9.888, 4.377, 11.23], [8.719, 1.449, 4.324], [10.472, 4.697, 2.58], [1.882, 1.119, 11.205], [5.167, 10.872, 1.915], [0.406, 5.953, 1.199], [3.282, 5.015, 10.939], [6.842, 5.918, 3.771], [10.625, 9.389, 5.972], [7.434, 6.402, 8.839], [6.19, 0.604, 10.421], [8.853, 6.204, 5.917], [3.072, 0.15, 9.658]], "N": [[0.948, 3.568, 0.287], [0.512, 2.151, 6.823], [1.222, 9.134, 8.983], [2.012, 8.332, 0.078], [0.215, 1.221, 1.779], [10.57, 10.725, 3.665], [4.642, 4.539, 8.653], [1.621, 10.313, 2.234], [5.005, 3.813, 5.873], [8.467, 11.336, 9.682], [2.644, 6.689, 9.052], [6.702, 5.821, 4.774], [0.093, 10.556, 11.196], [2.67, 8.339, 6.724], [3.034, 5.548, 6.478], [3.866, 8.705, 2.072], [4.526, 7.557, 4.614], [11.122, 4.122, 8.962], [10.435, 1.838, 10.594], [10.49, 4.353, 6.253], [9.861, 8.966, 9.463], [6.957, 8.597, 5.417], [7.806, 3.764, 6.192], [5.56, 6.47, 7.027], [0.573, 6.394, 7.263], [0.027, 6.802, 10.035], [4.094, 1.078, 5.694], [2.771, 2.267, 1.937], [4.897, 2.491, 3.443], [3.117, 10.008, 4.541], [2.446, 3.252, 4.94], [10.938, 0.033, 8.551], [9.271, 2.294, 8.026], [1.959, 11.074, 6.995], [4.319, 11.313, 2.269], [6.487, 1.49, 7.554], [1.473, 0.784, 4.443]], "Si": [[4.564, 7.363, 2.882], [11.006, 5.86, 8.629], [9.011, 4.801, 5.504], [9.685, 1.082, 9.213], [6.198, 3.855, 9.302], [1.002, 2.309, 5.138], [10.108, 10.627, 5.335], [2.308, 5.004, 4.965], [6.432, 3.249, 3.107], [8.408, 2.077, 3.009], [7.156, 8.593, 0.101], [7.655, 2.844, 7.62], [9.299, 9.932, 2.723], [0.617, 0.099, 3.064], [9.163, 4.301, 3.103], [1.252, 4.797, 1.516], [10.704, 3.228, 7.521], [3.162, 5.043, 9.474], [4.072, 2.656, 4.975], [1.481, 2.025, 0.894], [0.193, 5.624, 5.766], [5.789, 1.568, 9.173], [0.916, 0.808, 7.814], [5.794, 0.701, 6.11], [3.527, 1.491, 9.239], [11.244, 10.032, 9.54], [6.845, 7.472, 2.187], [10.629, 0.6, 0.473], [7.397, 10.941, 11.049], [10.935, 3.526, 10.613], [4.569, 5.04, 7.002], [6.123, 4.99, 11.327], [8.569, 0.344, 1.474], [2.695, 0.038, 5.425], [2.244, 6.795, 7.351], [6.512, 4.159, 5.147], [1.512, 7.677, 9.941], [8.596, 9.862, 8.712], [9.922, 7.633, 10.594], [3.167, 5.519, 2.733], [5.401, 7.185, 10.753], [4.324, 1.615, 2.089], [10.34, 8.246, 1.449], [3.833, 8.808, 5.533], [6.136, 7.076, 8.555], [6.414, 9.311, 8.422], [5.973, 7.151, 5.499], [2.397, 9.627, 7.851], [8.007, 8.456, 4.003], [7.361, 5.118, 1.861], [3.72, 8.588, 0.339], [5.908, 9.761, 6.256], [0.888, 9.407, 0.935], [3.225, 10.099, 2.806]]}}, "run_times": ["melt and quenches on learned NEPs in LAMMPS, and an anneal on PET-MAD-S 1.6, 6 runs (123 to 126 atoms): 5,302 to 8,058 s each on 4 vCPUs (AMD EPYC).", "r²SCAN+rVV10 relaxation in VASP, 6 runs (123 to 126 atoms): 403 to 926 s each on 16 vCPUs (AMD EPYC, Intel Xeon).", "r²SCAN response to a field in VASP, 4 runs (123 to 126 atoms): 1,098 to 1,731 s each on 16 vCPUs (AMD EPYC, Intel Xeon).", "r²SCAN+rVV10 force constants in VASP, 4 runs (123 to 126 atoms): 440 to 873 s each on 16 vCPUs (AMD EPYC, Intel Xeon).", "r²SCAN+rVV10 elastic constants in VASP, 6 runs (123 to 126 atoms): 787 to 1,854 s each on 16 vCPUs (AMD EPYC, Intel Xeon).", "HSE06 levels in VASP, 4 runs (123 to 126 atoms): 101 to 115 s each on 16 vCPUs (AMD EPYC, Intel Xeon).", "r²SCAN optical spectrum in VASP, 4 runs (123 to 126 atoms): 315 to 665 s each on 16 vCPUs (AMD EPYC, Intel Xeon)."]}